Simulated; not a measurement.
{"formula": "Mn2(PO4)Cl", "space_group": "Pna2_1", "property": "shifts of the vibrations at Γ with pressure", "method": {"name": "harmonic modes at Γ, from force constants by displacements in r²SCAN+U, in cells with 2% less and more volume, with the shape and atoms relaxed, in the same magnetic order", "program": "The DFT code, with our own scripts for the modes and their slopes", "known_error": "We haven't tested a magnet's slopes against measurement, but in 14 insulators without moments, half of 62 measured slopes, all under 10 cm⁻¹ per GPa, were met within 0.4."}, "notes": ["A Grüneisen parameter is −d ln ν/d ln V, and a slope is that times the frequency over the bulk modulus, both at zero pressure and 0 K.", "In our tests, two codes' Grüneisen parameters differed by up to 0.15 for lines above 170 cm⁻¹, and mostly by up to 0.4 for those from 90 to 150, and none under 90 was compared. For a line near 90 cm⁻¹ that pressure softens fast, they were −5.9 and −4.4.", "Polar modes are taken at their transverse frequencies.", "The remaining notes are on the crystal's structure and ground state.", "In our tests on oxides of divalent Mn or Ni, the gap in r²SCAN with a U was mostly too narrow, by up to 1.8 eV.", "r²SCAN+U can choose the wrong magnetic order, or give one to a crystal that really has none."], "structure": {"cell": {"a": 11.416, "b": 8.097, "c": 4.916}, "sites": [["Mn", "4a", 0.1201, 0.1043, 0], ["Mn", "4a", 0.1241, 0.6539, 0.0039], ["P", "4a", 0.1637, 0.878, 0.4544], ["O", "4a", 0.0444, 0.8756, 0.3015], ["O", "4a", 0.1494, 0.8782, 0.7645], ["O", "4a", 0.2258, 0.0358, 0.355], ["O", "4a", 0.2287, 0.7227, 0.3544], ["Cl", "4a", 0.066, 0.3788, 0.2637]], "relaxed_in": "r²SCAN+U (U = 1.7 eV on Mn)", "starting_structure": "a measured one from the Crystallography Open Database"}, "values": {"highest_mode_slope_cm-1_per_GPa": 7.8, "highest_mode_gruneisen_parameter": 0.56, "least_gruneisen_parameter_of_modes_from_50_cm-1": -0.8, "modes": [{"frequency_cm-1": 66, "symmetry": "A2", "allowed_in": "Raman", "gruneisen_parameter": 2.9, "slope_cm-1_per_GPa": 2.5, "kinetic_energy_and_motion": "Cl 41%, Mn 32%, O 24%"}, {"frequency_cm-1": 66, "symmetry": "A1", "allowed_in": "Raman and infrared", "gruneisen_parameter": 1.4, "slope_cm-1_per_GPa": 1.2, "kinetic_energy_and_motion": "Mn 58%, O 24%"}, {"frequency_cm-1": 70, "symmetry": "B1", "allowed_in": "Raman and infrared", "gruneisen_parameter": 1.8, "slope_cm-1_per_GPa": 1.6, "kinetic_energy_and_motion": "Mn 51%, O 33%"}, {"frequency_cm-1": 73, "symmetry": "B2", "allowed_in": "Raman and infrared", "gruneisen_parameter": 0.7, "slope_cm-1_per_GPa": 0.6, "kinetic_energy_and_motion": "Mn 60%, O 26%"}, {"frequency_cm-1": 80, "symmetry": "A2", "allowed_in": "Raman", "gruneisen_parameter": 2.6, "slope_cm-1_per_GPa": 2.7, "kinetic_energy_and_motion": "Mn 44%, O 28%, Cl 25%"}, {"frequency_cm-1": 90, "symmetry": "A1", "allowed_in": "Raman and infrared", "gruneisen_parameter": 0.9, "slope_cm-1_per_GPa": 1.1, "kinetic_energy_and_motion": "Cl 47%, Mn 29%, O 19%"}, {"frequency_cm-1": 101, "symmetry": "B1", "allowed_in": "Raman and infrared", "gruneisen_parameter": 1.2, "slope_cm-1_per_GPa": 1.5, "kinetic_energy_and_motion": "Mn 65%, Cl 19%, O 17%"}, {"frequency_cm-1": 103, "symmetry": "A1", "allowed_in": "Raman and infrared", "gruneisen_parameter": 1.8, "slope_cm-1_per_GPa": 2.4, "kinetic_energy_and_motion": "Cl 41%, O 23%, Mn 23%"}, {"frequency_cm-1": 103, "symmetry": "B2", "allowed_in": "Raman and infrared", "gruneisen_parameter": 2.1, "slope_cm-1_per_GPa": 2.8, "kinetic_energy_and_motion": "Cl 58%, O 22%"}, {"frequency_cm-1": 104, "symmetry": "A2", "allowed_in": "Raman", "gruneisen_parameter": 0.9, "slope_cm-1_per_GPa": 1.2, "kinetic_energy_and_motion": "Mn 83%"}, {"frequency_cm-1": 111, "symmetry": "B2", "allowed_in": "Raman and infrared", "gruneisen_parameter": 0.1, "slope_cm-1_per_GPa": 0.1, "kinetic_energy_and_motion": "Mn 52%, O 33%"}, {"frequency_cm-1": 115, "symmetry": "A2", "allowed_in": "Raman", "gruneisen_parameter": 0.7, "slope_cm-1_per_GPa": 1.1, "kinetic_energy_and_motion": "Mn 37%, Cl 34%, O 18%"}, {"frequency_cm-1": 116, "symmetry": "B1", "allowed_in": "Raman and infrared", "gruneisen_parameter": 0.6, "slope_cm-1_per_GPa": 0.8, "kinetic_energy_and_motion": "Cl 49%, Mn 34%"}, {"frequency_cm-1": 119, "symmetry": "A1", "allowed_in": "Raman and infrared", "gruneisen_parameter": 0.8, "slope_cm-1_per_GPa": 1.2, "kinetic_energy_and_motion": "Mn 45%, O 38%"}, {"frequency_cm-1": 132, "symmetry": "A2", "allowed_in": "Raman", "gruneisen_parameter": 1.0, "slope_cm-1_per_GPa": 1.7, "kinetic_energy_and_motion": "Mn 55%, Cl 25%, O 15%"}, {"frequency_cm-1": 136, "symmetry": "B2", "allowed_in": "Raman and infrared", "gruneisen_parameter": 1.4, "slope_cm-1_per_GPa": 2.5, "kinetic_energy_and_motion": "Cl 53%, O 20%, Mn 18%"}, {"frequency_cm-1": 136, "symmetry": "A1", "allowed_in": "Raman and infrared", "gruneisen_parameter": 1.7, "slope_cm-1_per_GPa": 3.0, "kinetic_energy_and_motion": "Mn 73%, O 18%"}, {"frequency_cm-1": 137, "symmetry": "B1", "allowed_in": "Raman and infrared", "gruneisen_parameter": 0.4, "slope_cm-1_per_GPa": 0.8, "kinetic_energy_and_motion": "O 40%, Mn 37%"}, {"frequency_cm-1": 140, "symmetry": "B2", "allowed_in": "Raman and infrared", "gruneisen_parameter": 0.8, "slope_cm-1_per_GPa": 1.4, "kinetic_energy_and_motion": "Mn 71%, O 22%"}, {"frequency_cm-1": 141, "symmetry": "A2", "allowed_in": "Raman", "gruneisen_parameter": -0.8, "slope_cm-1_per_GPa": -1.5, "kinetic_energy_and_motion": "O 70%, Mn 16%"}, {"frequency_cm-1": 142, "symmetry": "B1", "allowed_in": "Raman and infrared", "gruneisen_parameter": 0.2, "slope_cm-1_per_GPa": 0.3, "kinetic_energy_and_motion": "Cl 55%, O 36%"}, {"frequency_cm-1": 148, "symmetry": "A1", "allowed_in": "Raman and infrared", "gruneisen_parameter": 1.0, "slope_cm-1_per_GPa": 1.9, "kinetic_energy_and_motion": "Mn 51%, Cl 38%"}, {"frequency_cm-1": 155, "symmetry": "B1", "allowed_in": "Raman and infrared", "gruneisen_parameter": 1.0, "slope_cm-1_per_GPa": 2.0, "kinetic_energy_and_motion": "Mn 69%"}, {"frequency_cm-1": 164, "symmetry": "B2", "allowed_in": "Raman and infrared", "gruneisen_parameter": 0.9, "slope_cm-1_per_GPa": 1.9, "kinetic_energy_and_motion": "Cl 44%, Mn 37%"}, {"frequency_cm-1": 166, "symmetry": "A2", "allowed_in": "Raman", "gruneisen_parameter": 1.1, "slope_cm-1_per_GPa": 2.4, "kinetic_energy_and_motion": "Mn 56%, O 29%"}, {"frequency_cm-1": 167, "symmetry": "B1", "allowed_in": "Raman and infrared", "gruneisen_parameter": 2.4, "slope_cm-1_per_GPa": 5.2, "kinetic_energy_and_motion": "Mn 35%, Cl 34%, O 30%"}, {"frequency_cm-1": 179, "symmetry": "B2", "allowed_in": "Raman and infrared", "gruneisen_parameter": 2.17, "slope_cm-1_per_GPa": 5.0, "kinetic_energy_and_motion": "O 37%, Mn 37%, Cl 25%"}, {"frequency_cm-1": 183, "symmetry": "A1", "allowed_in": "Raman and infrared", "gruneisen_parameter": 0.66, "slope_cm-1_per_GPa": 1.6, "kinetic_energy_and_motion": "O 41%, Mn 31%, Cl 24%"}, {"frequency_cm-1": 189, "symmetry": "A2", "allowed_in": "Raman", "gruneisen_parameter": 2.19, "slope_cm-1_per_GPa": 5.3, "kinetic_energy_and_motion": "Cl 54%, Mn 28%, O 17%"}, {"frequency_cm-1": 196, "symmetry": "B2", "allowed_in": "Raman and infrared", "gruneisen_parameter": 1.55, "slope_cm-1_per_GPa": 3.9, "kinetic_energy_and_motion": "Mn 49%, O 41%"}, {"frequency_cm-1": 198, "symmetry": "A1", "allowed_in": "Raman and infrared", "gruneisen_parameter": 1.48, "slope_cm-1_per_GPa": 3.8, "kinetic_energy_and_motion": "Mn 60%, O 26%"}, {"frequency_cm-1": 203, "symmetry": "B1", "allowed_in": "Raman and infrared", "gruneisen_parameter": 1.0, "slope_cm-1_per_GPa": 2.6, "kinetic_energy_and_motion": "Mn 57%, O 34%"}, {"frequency_cm-1": 206, "symmetry": "B1", "allowed_in": "Raman and infrared", "gruneisen_parameter": 1.14, "slope_cm-1_per_GPa": 3.0, "kinetic_energy_and_motion": "Mn 48%, O 42%"}, {"frequency_cm-1": 208, "symmetry": "A2", "allowed_in": "Raman", "gruneisen_parameter": 1.61, "slope_cm-1_per_GPa": 4.3, "kinetic_energy_and_motion": "Mn 46%, Cl 45%"}, {"frequency_cm-1": 208, "symmetry": "B2", "allowed_in": "Raman and infrared", "gruneisen_parameter": 0.75, "slope_cm-1_per_GPa": 2.0, "kinetic_energy_and_motion": "O 43%, Mn 35%, Cl 17%"}, {"frequency_cm-1": 213, "symmetry": "A1", "allowed_in": "Raman and infrared", "gruneisen_parameter": 1.22, "slope_cm-1_per_GPa": 3.4, "kinetic_energy_and_motion": "O 45%, Mn 28%, Cl 17%"}, {"frequency_cm-1": 214, "symmetry": "B2", "allowed_in": "Raman and infrared", "gruneisen_parameter": 1.33, "slope_cm-1_per_GPa": 3.7, "kinetic_energy_and_motion": "Mn 46%, O 32%, Cl 15%"}, {"frequency_cm-1": 215, "symmetry": "A1", "allowed_in": "Raman and infrared", "gruneisen_parameter": 1.06, "slope_cm-1_per_GPa": 3.0, "kinetic_energy_and_motion": "O 53%, Cl 26%, Mn 15%"}, {"frequency_cm-1": 221, "symmetry": "A2", "allowed_in": "Raman", "gruneisen_parameter": 1.09, "slope_cm-1_per_GPa": 3.1, "kinetic_energy_and_motion": "Cl 37%, O 29%, Mn 26%"}, {"frequency_cm-1": 222, "symmetry": "B2", "allowed_in": "Raman and infrared", "gruneisen_parameter": 1.29, "slope_cm-1_per_GPa": 3.7, "kinetic_energy_and_motion": "Mn 47%, O 41%"}, {"frequency_cm-1": 225, "symmetry": "B1", "allowed_in": "Raman and infrared", "gruneisen_parameter": 1.41, "slope_cm-1_per_GPa": 4.1, "kinetic_energy_and_motion": "O 47%, Mn 30%"}, {"frequency_cm-1": 231, "symmetry": "A2", "allowed_in": "Raman", "gruneisen_parameter": 0.99, "slope_cm-1_per_GPa": 2.9, "kinetic_energy_and_motion": "O 49%, Mn 39%"}, {"frequency_cm-1": 231, "symmetry": "A1", "allowed_in": "Raman and infrared", "gruneisen_parameter": 1.64, "slope_cm-1_per_GPa": 4.9, "kinetic_energy_and_motion": "Mn 39%, O 32%, Cl 16%"}, {"frequency_cm-1": 238, "symmetry": "A2", "allowed_in": "Raman", "gruneisen_parameter": 1.68, "slope_cm-1_per_GPa": 5.2, "kinetic_energy_and_motion": "O 43%, Mn 37%, P 16%; shifts PO₄ groups"}, {"frequency_cm-1": 244, "symmetry": "A1", "allowed_in": "Raman and infrared", "gruneisen_parameter": 1.84, "slope_cm-1_per_GPa": 5.8, "kinetic_energy_and_motion": "Mn 50%, Cl 34%"}, {"frequency_cm-1": 249, "symmetry": "B1", "allowed_in": "Raman and infrared", "gruneisen_parameter": 1.68, "slope_cm-1_per_GPa": 5.4, "kinetic_energy_and_motion": "Cl 60%, O 18%, Mn 16%"}, {"frequency_cm-1": 261, "symmetry": "B1", "allowed_in": "Raman and infrared", "gruneisen_parameter": 1.19, "slope_cm-1_per_GPa": 4.0, "kinetic_energy_and_motion": "Mn 63%, O 25%"}, {"frequency_cm-1": 262, "symmetry": "A2", "allowed_in": "Raman", "gruneisen_parameter": 1.18, "slope_cm-1_per_GPa": 4.0, "kinetic_energy_and_motion": "Mn 59%, O 34%"}, {"frequency_cm-1": 268, "symmetry": "B2", "allowed_in": "Raman and infrared", "gruneisen_parameter": 1.63, "slope_cm-1_per_GPa": 5.6, "kinetic_energy_and_motion": "Mn 47%, Cl 41%"}, {"frequency_cm-1": 292, "symmetry": "A2", "allowed_in": "Raman", "gruneisen_parameter": 1.33, "slope_cm-1_per_GPa": 5.0, "kinetic_energy_and_motion": "O 63%, Mn 19%, P 17%; stretches Mn–O"}, {"frequency_cm-1": 293, "symmetry": "B1", "allowed_in": "Raman and infrared", "gruneisen_parameter": 1.35, "slope_cm-1_per_GPa": 5.1, "kinetic_energy_and_motion": "O 68%, Mn 17%; stretches Mn–O"}, {"frequency_cm-1": 313, "symmetry": "A1", "allowed_in": "Raman and infrared", "gruneisen_parameter": 1.15, "slope_cm-1_per_GPa": 4.7, "kinetic_energy_and_motion": "O 82%; turns PO₄ groups"}, {"frequency_cm-1": 314, "symmetry": "A1", "allowed_in": "Raman and infrared", "gruneisen_parameter": 1.98, "slope_cm-1_per_GPa": 8.0, "kinetic_energy_and_motion": "O 57%, Mn 34%; stretches Mn–O"}, {"frequency_cm-1": 316, "symmetry": "B2", "allowed_in": "Raman and infrared", "gruneisen_parameter": 1.38, "slope_cm-1_per_GPa": 5.6, "kinetic_energy_and_motion": "O 71%, Mn 16%; turns PO₄ groups"}, {"frequency_cm-1": 326, "symmetry": "A2", "allowed_in": "Raman", "gruneisen_parameter": 1.55, "slope_cm-1_per_GPa": 6.5, "kinetic_energy_and_motion": "O 60%, P 24%; stretches Mn–O"}, {"frequency_cm-1": 329, "symmetry": "B2", "allowed_in": "Raman and infrared", "gruneisen_parameter": 1.41, "slope_cm-1_per_GPa": 6.0, "kinetic_energy_and_motion": "O 71%, Mn 16%; stretches Mn–O"}, {"frequency_cm-1": 344, "symmetry": "B1", "allowed_in": "Raman and infrared", "gruneisen_parameter": 1.94, "slope_cm-1_per_GPa": 8.6, "kinetic_energy_and_motion": "O 63%, Mn 22%; stretches Mn–O"}, {"frequency_cm-1": 389, "symmetry": "A1", "allowed_in": "Raman and infrared", "gruneisen_parameter": 0.49, "slope_cm-1_per_GPa": 2.5, "kinetic_energy_and_motion": "O 96%; bends PO₄ groups"}, {"frequency_cm-1": 393, "symmetry": "A2", "allowed_in": "Raman", "gruneisen_parameter": 0.47, "slope_cm-1_per_GPa": 2.4, "kinetic_energy_and_motion": "O 97%; bends PO₄ groups"}, {"frequency_cm-1": 398, "symmetry": "B1", "allowed_in": "Raman and infrared", "gruneisen_parameter": 0.47, "slope_cm-1_per_GPa": 2.4, "kinetic_energy_and_motion": "O 98%; bends PO₄ groups"}, {"frequency_cm-1": 398, "symmetry": "B2", "allowed_in": "Raman and infrared", "gruneisen_parameter": 0.45, "slope_cm-1_per_GPa": 2.3, "kinetic_energy_and_motion": "O 93%; bends PO₄ groups"}, {"frequency_cm-1": 479, "symmetry": "A2", "allowed_in": "Raman", "gruneisen_parameter": 0.64, "slope_cm-1_per_GPa": 4.0, "kinetic_energy_and_motion": "O 98%; bends PO₄ groups"}, {"frequency_cm-1": 481, "symmetry": "B1", "allowed_in": "Raman and infrared", "gruneisen_parameter": 0.66, "slope_cm-1_per_GPa": 4.1, "kinetic_energy_and_motion": "O 98%; bends PO₄ groups"}, {"frequency_cm-1": 502, "symmetry": "A1", "allowed_in": "Raman and infrared", "gruneisen_parameter": 0.7, "slope_cm-1_per_GPa": 4.5, "kinetic_energy_and_motion": "O 97%; bends PO₄ groups"}, {"frequency_cm-1": 503, "symmetry": "B2", "allowed_in": "Raman and infrared", "gruneisen_parameter": 0.72, "slope_cm-1_per_GPa": 4.7, "kinetic_energy_and_motion": "O 97%; bends PO₄ groups"}, {"frequency_cm-1": 531, "symmetry": "B1", "allowed_in": "Raman and infrared", "gruneisen_parameter": 0.14, "slope_cm-1_per_GPa": 1.0, "kinetic_energy_and_motion": "O 74%, P 25%; bends PO₄ groups"}, {"frequency_cm-1": 531, "symmetry": "A1", "allowed_in": "Raman and infrared", "gruneisen_parameter": 0.17, "slope_cm-1_per_GPa": 1.1, "kinetic_energy_and_motion": "O 74%, P 24%; bends PO₄ groups"}, {"frequency_cm-1": 537, "symmetry": "B2", "allowed_in": "Raman and infrared", "gruneisen_parameter": 0.18, "slope_cm-1_per_GPa": 1.3, "kinetic_energy_and_motion": "O 76%, P 21%; bends PO₄ groups"}, {"frequency_cm-1": 541, "symmetry": "A2", "allowed_in": "Raman", "gruneisen_parameter": 0.2, "slope_cm-1_per_GPa": 1.4, "kinetic_energy_and_motion": "O 77%, P 21%; bends PO₄ groups"}, {"frequency_cm-1": 582, "symmetry": "B1", "allowed_in": "Raman and infrared", "gruneisen_parameter": 0.32, "slope_cm-1_per_GPa": 2.4, "kinetic_energy_and_motion": "O 78%, P 21%; bends PO₄ groups"}, {"frequency_cm-1": 585, "symmetry": "A2", "allowed_in": "Raman", "gruneisen_parameter": 0.33, "slope_cm-1_per_GPa": 2.5, "kinetic_energy_and_motion": "O 79%, P 19%; bends PO₄ groups"}, {"frequency_cm-1": 586, "symmetry": "B2", "allowed_in": "Raman and infrared", "gruneisen_parameter": 0.32, "slope_cm-1_per_GPa": 2.4, "kinetic_energy_and_motion": "O 73%, P 25%; bends PO₄ groups"}, {"frequency_cm-1": 589, "symmetry": "A1", "allowed_in": "Raman and infrared", "gruneisen_parameter": 0.35, "slope_cm-1_per_GPa": 2.6, "kinetic_energy_and_motion": "O 74%, P 24%; bends PO₄ groups"}, {"frequency_cm-1": 605, "symmetry": "A1", "allowed_in": "Raman and infrared", "gruneisen_parameter": 0.35, "slope_cm-1_per_GPa": 2.7, "kinetic_energy_and_motion": "O 76%, P 23%; bends PO₄ groups"}, {"frequency_cm-1": 609, "symmetry": "B2", "allowed_in": "Raman and infrared", "gruneisen_parameter": 0.37, "slope_cm-1_per_GPa": 2.9, "kinetic_energy_and_motion": "O 76%, P 24%; bends PO₄ groups"}, {"frequency_cm-1": 624, "symmetry": "B1", "allowed_in": "Raman and infrared", "gruneisen_parameter": 0.39, "slope_cm-1_per_GPa": 3.2, "kinetic_energy_and_motion": "O 78%, P 20%; bends PO₄ groups"}, {"frequency_cm-1": 634, "symmetry": "A2", "allowed_in": "Raman", "gruneisen_parameter": 0.47, "slope_cm-1_per_GPa": 3.9, "kinetic_energy_and_motion": "O 81%, P 16%; bends PO₄ groups"}, {"frequency_cm-1": 945, "symmetry": "B1", "allowed_in": "Raman and infrared", "gruneisen_parameter": 0.27, "slope_cm-1_per_GPa": 3.3, "kinetic_energy_and_motion": "O 96%; stretches P–O symmetrically"}, {"frequency_cm-1": 946, "symmetry": "A2", "allowed_in": "Raman", "gruneisen_parameter": 0.31, "slope_cm-1_per_GPa": 3.8, "kinetic_energy_and_motion": "O 98%; stretches P–O symmetrically"}, {"frequency_cm-1": 947, "symmetry": "A1", "allowed_in": "Raman and infrared", "gruneisen_parameter": 0.3, "slope_cm-1_per_GPa": 3.7, "kinetic_energy_and_motion": "O 98%; stretches P–O symmetrically"}, {"frequency_cm-1": 949, "symmetry": "B2", "allowed_in": "Raman and infrared", "gruneisen_parameter": 0.34, "slope_cm-1_per_GPa": 4.2, "kinetic_energy_and_motion": "O 99%; stretches P–O symmetrically"}, {"frequency_cm-1": 979, "symmetry": "B1", "allowed_in": "Raman and infrared", "gruneisen_parameter": 0.3, "slope_cm-1_per_GPa": 3.8, "kinetic_energy_and_motion": "O 62%, P 37%; stretches P–O antisymmetrically"}, {"frequency_cm-1": 1002, "symmetry": "A1", "allowed_in": "Raman and infrared", "gruneisen_parameter": 0.18, "slope_cm-1_per_GPa": 2.4, "kinetic_energy_and_motion": "O 59%, P 41%; stretches P–O antisymmetrically"}, {"frequency_cm-1": 1013, "symmetry": "A2", "allowed_in": "Raman", "gruneisen_parameter": 0.19, "slope_cm-1_per_GPa": 2.5, "kinetic_energy_and_motion": "O 57%, P 42%; stretches P–O antisymmetrically"}, {"frequency_cm-1": 1014, "symmetry": "B2", "allowed_in": "Raman and infrared", "gruneisen_parameter": 0.58, "slope_cm-1_per_GPa": 7.6, "kinetic_energy_and_motion": "O 58%, P 42%; stretches P–O antisymmetrically"}, {"frequency_cm-1": 1014, "symmetry": "A1", "allowed_in": "Raman and infrared", "gruneisen_parameter": 0.59, "slope_cm-1_per_GPa": 7.8, "kinetic_energy_and_motion": "O 58%, P 41%; stretches P–O antisymmetrically"}, {"frequency_cm-1": 1023, "symmetry": "B2", "allowed_in": "Raman and infrared", "gruneisen_parameter": 0.25, "slope_cm-1_per_GPa": 3.3, "kinetic_energy_and_motion": "O 60%, P 40%; stretches P–O antisymmetrically"}, {"frequency_cm-1": 1040, "symmetry": "A1", "allowed_in": "Raman and infrared", "gruneisen_parameter": 0.56, "slope_cm-1_per_GPa": 7.5, "kinetic_energy_and_motion": "O 58%, P 42%; stretches P–O antisymmetrically"}, {"frequency_cm-1": 1043, "symmetry": "B2", "allowed_in": "Raman and infrared", "gruneisen_parameter": 0.48, "slope_cm-1_per_GPa": 6.5, "kinetic_energy_and_motion": "O 57%, P 43%; stretches P–O antisymmetrically"}, {"frequency_cm-1": 1057, "symmetry": "B1", "allowed_in": "Raman and infrared", "gruneisen_parameter": 0.47, "slope_cm-1_per_GPa": 6.4, "kinetic_energy_and_motion": "O 57%, P 43%; stretches P–O antisymmetrically"}, {"frequency_cm-1": 1064, "symmetry": "A2", "allowed_in": "Raman", "gruneisen_parameter": 0.53, "slope_cm-1_per_GPa": 7.2, "kinetic_energy_and_motion": "O 59%, P 41%; stretches P–O antisymmetrically"}, {"frequency_cm-1": 1076, "symmetry": "B1", "allowed_in": "Raman and infrared", "gruneisen_parameter": 0.54, "slope_cm-1_per_GPa": 7.5, "kinetic_energy_and_motion": "O 57%, P 42%; stretches P–O antisymmetrically"}, {"frequency_cm-1": 1078, "symmetry": "A2", "allowed_in": "Raman", "gruneisen_parameter": 0.56, "slope_cm-1_per_GPa": 7.8, "kinetic_energy_and_motion": "O 58%, P 42%; stretches P–O antisymmetrically"}], "bulk_modulus_GPa": 77, "percent_change_of_axes_for_1_percent_of_volume": {"a": 0.26, "b": 0.39, "c": 0.36}}, "ground_state": {"method": "r²SCAN+U", "program": "dft", "energy_above_hull_meV_per_atom": 0, "magnetic_order": "antiferromagnetic"}, "notes_on_the_results": {"notes": ["A separate calculation of its harmonic spectrum, by frozen waves, found no imaginary mode at its own wavevectors."]}, "run_times": {"this_property": ["r²SCAN+U relaxation in a fixed cell, 6 runs (32 atoms, 96 k-points, spin-polarised): from 84 s (2 steps) to 3.4 min (6 steps) on 16 vCPUs (AMD EPYC), summing to 15 min.", "r²SCAN+U finite-difference Γ-point phonons with their ground state, 3 runs (32 atoms, 24 k-points, spin-polarised): 27 to 39 min each on 16 vCPUs (Intel Xeon), summing to 99 min.", "Together these used 30 vCPU-hours."]}}